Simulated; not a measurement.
{"formula": "Li6FeBr8", "space_group": "I4/mmm", "property": "relaxed structure and formation energy", "method": {"name": "r²SCAN+U (U = 2.5 eV on Fe)", "program": "dft", "known_error": "On oxides and halides with a U in our tests, it missed measured formation enthalpies by 0.03 eV per atom and volumes by 1% on average. Its competing phases and elements may have used any of our builds. Put on one zero, their energies agreed within 0.13 meV per atom in nine of ten, but about one magnetic run in fifty ended in another state."}, "notes": ["A learned potential took the relaxation's first steps, and DFT finished it. No distortion of lower symmetry was looked for, except any that an order of spins or orbitals brings, so the crystal may be unstable against one.", "The hull is built from a list of measured and predicted phases of these elements, in the same method. Most of those were relaxed by a learned potential and then loosely by DFT, which in a few left the potential's cell as it was.", "The energies of the metals with a U, and of O₂, F₂ and Cl₂, each have a shift that is fitted to measured formation enthalpies.", "A label such as Li1 counts that element's sites, in the structure's order.", "The formation energy is relative to bcc Li, Fe's fitted energy and solid Br₂.", "Our list of phases has no other structure of this formula, so none was compared.", "Its gap is called direct or indirect in the zone of the magnetic cell, which is twice as large as the crystal's primitive cell and folds its bands.", "In our tests on five chlorides and bromides, the gap in r²SCAN with a U was up to 1.5 eV too narrow.", "r²SCAN+U can choose the wrong magnetic order, or give one to a crystal that really has none.", "With a U, an order of the d orbitals can distort a crystal far more than it really does."], "caution": "Some of these results are doubtful; see the notes after them.", "values": {"formation_energy_eV_per_atom": -1.557, "energy_above_hull_meV_per_atom": 5, "band_gap_eV": 3.24, "gap_is_direct": true, "least_direct_gap_eV": 3.24, "density_g_per_cm3": 3.72, "volume_Å3_per_atom": 21.94, "magnetic_order": "antiferromagnetic", "kind_of_order_is_decided_in_this_method": true, "net_moment_μB_per_formula_unit": 0.0, "dimensions_of_bonding": 3, "is_polar": false, "nearest_neighbours_Å": {"Fe–Br": 2.65, "Li–Br": 2.74}, "neighbours": {"Li1": "6 Br (4 at 2.74 and 2 at 2.75 Å) [LiBr₆ octahedron, angles 86 to 94°]", "Li2": "6 Br (4 at 2.74 and 2 at 2.75 Å) [LiBr₆ octahedron, angles 87 to 93°]", "Fe": "6 Br (4 at 2.65 and 2 at 2.67 Å) [FeBr₆ octahedron]", "Br1": "6 Li (4 at 2.74 and 2 at 2.75 Å)", "Br2": "1 Fe at 2.67 Å and 4 Li at 2.74 Å", "Br3": "1 Fe at 2.65 Å and 4 Li (2 at 2.74 and 2 at 2.75 Å)"}, "shortest_distances_of_other_pairs_Å": {"Li–Li": 3.87, "Li–Fe": 3.87}, "lowest_mixture_of_other_formulas": [{"formula": "LiBr", "space_group": "P6_3mc", "share_of_atoms": 0.8, "formation_energy_eV_per_atom": -1.743, "structure_is_from": "the Materials Project"}, {"formula": "FeBr2", "space_group": "C2/m", "share_of_atoms": 0.2, "formation_energy_eV_per_atom": -0.84, "structure_is_from": "the Materials Project"}], "energy_above_that_mixture_meV_per_atom": 5}, "structure": {"cell": {"a": 7.739, "c": 10.989}, "sites": [["Li", "4c", 0, 0.5, 0], ["Li", "8f", 0.25, 0.25, 0.25], ["Fe", "2a", 0, 0, 0], ["Br", "4d", 0, 0.5, 0.25], ["Br", "4e", 0, 0, 0.243], ["Br", "8h", 0.2417, 0.2417, 0]], "relaxed_in": "r²SCAN+U (U = 2.5 eV on Fe)", "before_relaxation": {"source": "a calculated one, made by putting other elements into a structure from the Materials Project or the Crystallography Open Database and relaxing it with the learned potential PET-OMat", "space_group": "Fm-3m", "cell": {"a": 10.951}, "sites": [["Li", "24d", 0, 0.25, 0.25], ["Fe", "4a", 0, 0, 0], ["Br", "8c", 0.25, 0.25, 0.25], ["Br", "24e", 0.2362, 0, 0]]}}, "notes_on_the_results": {"notes": ["The crystal's structure is within 0.1 Å of space group Fm-3m.", "The crystal's relaxation began in space group Fm-3m with 15 atoms in the primitive cell, and didn't keep that symmetry.", "Through its 6 Br, each Li shares edges with 8 Li and 2 Fe, and corners with 6 Li (Li–Br–Li 176 to 180°). Through its 6 Br, Fe shares edges with 12 Li.", "The LiBr in the mixture lies 7 meV per atom below its usual form, which is in space group Fm-3m (COD 9008664).", "The spins lie 7.7 Å or more apart and hardly couple, so they would be paramagnetic at all but the lowest temperatures.", "Occupations of the d shells' natural orbitals, out of 1 for each spin, with U = 2.5 eV on Fe: Fe, majority 1.00 × 5 and minority 0.99, 0.14, 0.11, 0.02 × 2.", "The electrons with a U may settle in several states, and this is the lowest that a search found in this cell. The orbitals with a U have less symmetry than the starting structure, and the atoms were free to follow."]}, "run_times": {"relaxation_and_ground_state": ["The learned potential PET-OMat, first guess at the structure, which DFT may not use (15 atoms): 6 s on 4 vCPUs (AMD EPYC).", "r²SCAN+U single point, 2 runs (15 atoms, 3×3×3 k-mesh, spin-polarised): 20 to 25 s each on 4 vCPUs (Intel Xeon).", "r²SCAN+U search for the lowest filling of the orbitals, 3 runs (spin-polarised, light settings): from 40 s to 1.9 min (both of those: 15 atoms, 2×2×2 k-mesh) on 4 vCPUs (Intel Xeon), summing to 3.3 min.", "r²SCAN+U single point, 11 runs: from 8 s (15 atoms, 3×3×3 k-mesh, light settings) to 35 s (15 atoms, 4×4×4 k-mesh, spin-polarised, light settings) on 4 vCPUs (Intel Xeon), summing to 3.4 min.", "r²SCAN+U single point, 3 runs (30 atoms, spin-polarised, light settings): from 12 s (32 k-points) to 14 s (24 k-points) on 16 vCPUs (Intel Xeon), summing to 38 s.", "r²SCAN+U relaxation (15 atoms, 3×3×3 k-mesh, spin-polarised, 5 steps): 26 s on 4 vCPUs (Intel Xeon).", "r²SCAN+U relaxation, 5 runs (spin-polarised): from 5 s (15 atoms, 3×3×3 k-mesh, 5 steps) to 72 s (30 atoms, 64 k-points, 2 steps) on 16 vCPUs, summing to 1.8 min.", "r²SCAN+U single point with band energies, 2 runs (30 atoms, 64 k-points, spin-polarised): 23 s (bands at 36 k-points) and 59 s (bands at 52 k-points) on 16 vCPUs.", "Together these used 93 vCPU-minutes."]}}